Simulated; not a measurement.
{"formula": "TaMnFeAl", "space_group": "F-43m", "property": "surface energy and work function", "of": {"face": "(1 0 0)", "terminations": ["MnFe, with TaAl at 1.53 Å beneath it as cut", "TaAl, with MnFe at 1.53 Å beneath it as cut"]}, "method": {"name": "r²SCAN on a slab", "program": "dft", "known_error": "In our r²SCAN tests on four faces of Fe and Ni, work functions were 0.25 to 1.0 eV too low, and Fe's mean surface energy matched measurement; other magnets' are untested."}, "notes": ["The slab was started in the crystal's magnetic order, and no other was tried at the face.", "The surface stress is rough: in our test on one face of a metal, it went from 0.8 to 1.9 N/m with the mesh and the thickness.", "The moments are sizes, for each element's outermost atoms, however deep those lie. Each is within a sphere whose radius is about 0.4 of its atom's shortest bond, so a change in that bond at the face changes the value by that alone.", "The cut breaks 10.7 Fe–Al (2.65 Å), 10.7 Mn–Al (2.65 Å), 10.7 Mn–Fe (3.06 Å), 10.7 Ta–Al (3.06 Å), 10.7 Ta–Fe (2.65 Å) and 10.7 Ta–Mn (2.65 Å) bonds per nm², for the two new faces together.", "The slab's two sides differ, so its energy and stress are their means, and any pair of numbers is in the order of the terminations.", "The slab is bare and stoichiometric. A learned potential (PET-OMat) chose its cut and starting positions, from which r²SCAN relaxed it, with its middle held. A reconstruction may have been missed, and no other thickness was tried.", "The values leave out spin–orbit coupling.", "The remaining notes are on the crystal's structure and ground state.", "r²SCAN puts the magnetic metals Cr, Fe and Co too low in energy beside many of their compounds, so one that has been made can seem unstable, most of all where that element is among its competing phases.", "r²SCAN can give a metal moments that are too large, or that the real one lacks, and can choose the wrong order."], "values": {"mean_surface_energy_J_per_m2": 2.29, "work_function_eV": [3.7, 3.97], "mean_tensile_surface_stress_averaged_over_directions_N_per_m": 3.2, "outer_atoms_move_out_from_slab_middle_A": [{"Mn": 0.14, "Fe": -0.11}, {"Ta": -0.12, "Al": -0.07}], "moment_within_spheres_of_topmost_atoms_μB": [{"Mn": 4.09, "Fe": 2.86, "Ta": 0.63}, {"Mn": 2.81, "Fe": 2.41, "Ta": 0.63}], "their_moment_within_spheres_in_the_crystal_μB": [{"Mn": 3.32, "Fe": 2.54, "Ta": 0.57}, {"Mn": 3.32, "Fe": 2.54, "Ta": 0.57}]}, "structure": {"cell": {"a": 6.119}, "sites": [["Ta", "4a", 0, 0, 0], ["Mn", "4c", 0.25, 0.25, 0.25], ["Fe", "4d", 0.75, 0.75, 0.75], ["Al", "4b", 0.5, 0.5, 0.5]], "relaxed_in": "r²SCAN", "starting_structure": "a calculated one from the Open Quantum Materials Database", "slab": {"atoms": 16, "thickness_A": 12.2, "surface_cell": {"a": 4.33, "b": 4.33, "gamma": 90.0}}}, "ground_state": {"method": "r²SCAN", "program": "dft", "energy_above_hull_meV_per_atom": 74, "magnetic_order": "ferrimagnetic"}, "run_times": {"this_property": ["The learned potential PET-OMat, first guess at the structure, which DFT may not use (4 atoms): 12 s on 4 vCPUs (AMD EPYC).", "The learned potential PET-OMat, screening and relaxations of candidate slabs, 3 runs (at most 96 atoms): from 15 s (1 face) to 59 s (8 faces) on 16 vCPUs (AMD EPYC), summing to 90 s.", "r²SCAN relaxation in a fixed cell, 3 runs (spin-polarised, cell with vacuum): from 21 s (12 atoms, 81 k-points, 6 steps) to 58 s (20 atoms, 54 k-points, 5 steps) on 16 vCPUs (Intel Xeon), summing to 2.1 min.", "r²SCAN single point, 3 runs (spin-polarised, cell with vacuum): from 25 s (12 atoms, 169 k-points) to 94 s (20 atoms, 117 k-points) on 16 vCPUs (Intel Xeon), summing to 2.9 min.", "r²SCAN single point, 3 runs (4 atoms, spin-polarised): from 3.4 min (3,211 k-points) to 6.6 min (3,510 k-points) on 4 vCPUs (Intel Xeon), summing to 14 min.", "Together these used 2.7 vCPU-hours.", "These runs were for 3 cuts of its faces together."]}}